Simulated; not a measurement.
{"formula": "Ni3MoTe4", "space_group": "P-43m", "property": "orbital make-up of the electronic states", "method": {"name": "r²SCAN, with Löwdin's projections of the states", "program": "our DFT code", "known_error": "In our tests on 61 crystals, our DFT code and VASP agreed within 0.05 eV on a centre and 1 point on a share nine times in ten, but another choice of orbitals often changes a share by 10 to 60% of itself, and typically moves a centre by 0.1 eV, or by 0.3 for an early metal's d and 0.7 for a metal's p."}, "notes": ["Our DFT code projects the states on free atoms' orbitals, made orthogonal by Löwdin's method, and our own script averages over energy, so counts and shares are approximate.", "A shell's centre is the mean energy of the middle 80% of its filled states, over all its element's atoms, and its marks are the means around their 10% and 90% points. Its count includes its share of the bonds, so a formally empty shell has one too.", "Energies are from the Fermi level, and states are counted down to −12 eV, or −17 for Mo 4d, Te 5s and Te 5p. A shell may have gaps between its marks, so its centre is a mean and needn't be a level. Weight in a distant band can pull a mark far out, and the centre too.", "Densities of states are of both spins, and are converged to about 5%, except beside narrow peaks and in dips. Those at the Fermi level are averaged over about 0.1 eV, so beside a steep edge they take in its tail.", "The rest of the states lies in shells that aren't named, such as most elements' outer s, or in no orbital, as between the atoms. Most metals' empty p shells aren't projected on, so their neighbours' counts and shares take in part of that weight.", "These states are calculated without spin–orbit coupling, which would split Te 5p."], "caution": "The crystal's structure or ground state is in some doubt; see the notes after the results.", "structure": {"cell": {"a": 5.742}, "sites": [["Ni", "3c", 0, 0.5, 0.5], ["Mo", "1b", 0.5, 0.5, 0.5], ["Te", "4e", 0.2405, 0.2405, 0.2405]], "relaxed_in": "r²SCAN", "starting_structure": "a calculated one, made by putting other elements into a structure from the Materials Project or the Crystallography Open Database and relaxing it with the learned potential PET-OMat"}, "values": {"filled_shells": {"Ni 3d": {"electrons_per_atom": 8.9, "centre_eV": -1.69, "lower_mark_eV": -3.4, "upper_mark_eV": -0.6}, "Mo 4d": {"electrons_per_atom": 5.5, "centre_eV": -2.66, "lower_mark_eV": -6.1, "upper_mark_eV": -0.7}, "Te 5s": {"electrons_per_atom": 1.8, "centre_eV": -11.82, "lower_mark_eV": -12.5, "upper_mark_eV": -7.9}, "Te 5p": {"electrons_per_atom": 4.3, "centre_eV": -3.6, "lower_mark_eV": -5.3, "upper_mark_eV": -1.3}}, "states_at_the_fermi_level_per_eV_per_atom": 0.67, "mean_states_per_eV_per_atom_in_ranges_from_the_fermi_level": {"−1.5 to 0 eV": 1.39, "−0.3 to 0 eV": 0.89, "0 to 0.3 eV": 0.73, "0 to 1.5 eV": 0.49}, "shares_at_the_fermi_level_percent": {"Ni 3d": 52, "Te 5p": 30, "Mo 4d": 12, "the rest": 6}, "states_at_the_fermi_level_per_eV_per_atom_of_its_element": {"Ni 3d": 0.94, "Mo 4d": 0.66, "Te 5s": 0.004, "Te 5p": 0.4}}, "ground_state": {"method": "r²SCAN", "program": "our DFT code", "energy_above_hull_meV_per_atom": 42, "magnetic_order": "ferromagnetic"}, "notes_on_the_results": {"notes": ["Within 1.5 eV of the Fermi level the density of states, per eV and atom and averaged over about 0.1 eV, is highest (3.03) at −1.45 eV. It stays above half of that from −1.98 to −1.12 eV, which reaches beyond those 1.5 eV. Within 1.5 eV of the Fermi level it is lowest (0.024) at +0.70 eV.", "The remaining notes are on the crystal's structure and ground state.", "DFT often gives a metal weak moments that the real one lacks, so this one's may not be real."]}, "run_times": {"this_property": ["Our DFT code, r²SCAN single point with density of states (8 atoms, 6×6×6 k-mesh, 12×12×12 k-mesh for the density of states, spin-polarised): 41 s on 16 vCPUs (AMD EPYC)."]}}